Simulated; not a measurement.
{"film": "amorphous In–Ga–Zn oxide (In:Ga:Zn = 10:1:1)", "defect": "none", "method": "Plane-wave PAW DFT in VASP 6.6.1, with the potentials In_d, Ga_d_GW, Zn, O and H, at 450 eV, in a periodic amorphous cell of about 72 metal atoms, made self-consistent at the one k-point (¼, ¼, ¼). Each run begins with a rough one in PBEsol, which in a charged cell gives a BRMIX warning, as it starts from neutral atoms. Every run is a single point at a structure that r²SCAN relaxed in our DFT code, in a cell that a learned potential had quenched. r²SCAN and LAK are meta-GGAs, and HSE06 is a screened hybrid. A shift is a core electron's binding energy, as XPS sees it, less its element's mean in the perfect cell. An initial-state shift has no hole, and is that of the depth of r²SCAN's 1s level, for the metals too. A shift with the hole comes from the cost in total energy of taking an electron from one atom's O 1s, In 3d, Ga 2p or Zn 2p shell and out of the cell, while the valence electrons relax, without spin, and the atoms and the other core electrons are held. That cost less the 1s level's depth is set against its mean over eight O, or two atoms of that metal, drawn at random from the perfect cell, and the difference is added to the initial-state shift. So a cell's drawn atoms of one element have the same mean shift in every method, and the methods' agreement on the metals is partly by construction. The crystals were relaxed in r²SCAN in VASP, and then run likewise. In, Ga and Zn count as bonded to O within 2.65, 2.35 and 2.5 Å, and to H within 2.45, 2.2 and 2.25, and H to O within 1.3.", "film's_making": "The film is modelled by 7 cubic, periodic and stoichiometric cells of 177 atoms, with no surface and no hydrogen of their own. A learned potential cooled each from a melt, at 30 K/ps from 1,900 to 700 K, at no pressure. Most compositions were cooled more slowly, but those like this one then tend to crystallise. 1 more of this film's cells was dropped for beginning to crystallise. r²SCAN relaxed the cells to zero pressure, though a cube keeps a shear stress of about 1 GPa, and aged them: it put a vacancy (neutral, and +2) or a proton at each O, or a hydride beside each metal atom, relaxed, undid that and relaxed again, and kept any form that was over 0.04 eV lower with no O–O or metal–metal bond. A wider search can still find lower ones. A sputtered or ALD film isn't made so, and its structure may differ.", "known_errors": "An initial-state shift can have the wrong sign beside a defect: in our first 450 or so defects, r²SCAN's hole added 0.4 to 1.0 eV at a hydroxyl, and took 0.3 to 1.0 eV from a metal with trapped electrons, 0.2 ± 0.1 from a hydride's metal and 0.1 ± 0.2 from an O beside a vacancy. Beside a charged defect that was alone, with no free carriers, the shifts would be roughly 0.2 eV higher for each positive charge and lower for each negative one, which can be 100% of them, and that isn't added. The few drawn atoms leave the zero of the shifts with a hole unsure by about 0.04 eV, or 8% of a shift of 0.5 eV. In five defects' cells, a cutoff of 600 eV or four k-points moved r²SCAN's shifts by at most 0.01 eV, or 2% of their mean size. Between gases, such shifts were within about 5% of those of PySCF with all electrons, though each metal had only two or three gases. No larger cell was tried, and no second code has repeated a film.", "lab_check": "Against hydroxyls' measured O 1s shifts in eight crystalline hydroxides and oxyhydroxides, r²SCAN's were 14% (0.16 eV) off on average, mostly too small, which passes our bar of 25%. LAK's and HSE06's were 12% off. In amorphous InGaZnO₄, ZnGa₂O₄ and ZnAl₂O₄, seven separations of O 1s from a metal's line, less the same in that metal's own oxide, were 92% (0.23 eV) off in r²SCAN, which misses that bar, though the sources themselves scatter by 0.1 to 0.3 eV. The shifts of metal–metal bonds in GaSe and InSe had the right sign and were 33% too small, but are too few for a test. No shift at a vacancy or a hydride was checked.", "series": "XPS shifts: perfect cells of amorphous In–Ga–Zn oxide (In:Ga:Zn = 10:1:1)", "cell": {"name": "cell 6", "atoms": "In60 Ga6 Zn6 O105", "side_Å": 13.31, "film's_density_g/cm³": 6.57}, "atoms": [{"line": "In 3d of atom 24", "neighbours": "O at 2.09, 2.10, 2.16, 2.16 and 2.30 Å; nearest metal Ga at 3.01 Å", "initial-state_shift_in_r²SCAN_eV": 0.17, "shift_with_the_hole_eV": {"r²SCAN": 0.17, "LAK": 0.17, "HSE06": 0.17}}, {"line": "In 3d of atom 43", "neighbours": "O at 2.10, 2.15, 2.19, 2.29, 2.31 and 2.37 Å; nearest metal In at 3.32 Å", "initial-state_shift_in_r²SCAN_eV": 0.15, "shift_with_the_hole_eV": {"r²SCAN": 0.14, "LAK": 0.14, "HSE06": 0.15}}, {"line": "Ga 2p of atom 61", "neighbours": "O at 1.80, 1.82, 1.87 and 1.87 Å; nearest metal Zn at 3.03 Å", "initial-state_shift_in_r²SCAN_eV": -0.28, "shift_with_the_hole_eV": {"r²SCAN": -0.23, "LAK": -0.27, "HSE06": -0.23}}, {"line": "Ga 2p of atom 63", "neighbours": "O at 1.91, 1.92, 1.99, 2.00 and 2.02 Å; nearest metal In at 3.01 Å", "initial-state_shift_in_r²SCAN_eV": 0.04, "shift_with_the_hole_eV": {"r²SCAN": -0.01, "LAK": 0.03, "HSE06": -0.01}}, {"line": "Zn 2p of atom 70", "neighbours": "O at 2.01, 2.02, 2.03, 2.08 and 2.44 Å; nearest metal Zn at 2.79 Å", "initial-state_shift_in_r²SCAN_eV": -0.01, "shift_with_the_hole_eV": {"r²SCAN": 0.04, "LAK": 0.08, "HSE06": 0.06}}, {"line": "Zn 2p of atom 71", "neighbours": "O at 1.89, 1.95, 1.96 and 1.96 Å; nearest metal In at 2.91 Å", "initial-state_shift_in_r²SCAN_eV": -0.51, "shift_with_the_hole_eV": {"r²SCAN": -0.55, "LAK": -0.59, "HSE06": -0.57}}, {"line": "O 1s of atom 75", "neighbours_(and_how_many_O_each_metal_has)": "Ga at 1.91 Å (4 O), In at 2.11 Å (5 O), In at 2.26 Å (6 O), In at 2.30 Å (6 O)", "initial-state_shift_in_r²SCAN_eV": 0.34, "shift_with_the_hole_eV": {"r²SCAN": 0.45, "LAK": 0.45, "HSE06": 0.45}}, {"line": "O 1s of atom 79", "neighbours_(and_how_many_O_each_metal_has)": "In at 2.11 Å (4 O), In at 2.16 Å (5 O), In at 2.30 Å (5 O), In at 2.42 Å (6 O)", "initial-state_shift_in_r²SCAN_eV": 0.62, "shift_with_the_hole_eV": {"r²SCAN": 0.42, "LAK": 0.43, "HSE06": 0.43}}, {"line": "O 1s of atom 95", "neighbours_(and_how_many_O_each_metal_has)": "In at 2.11 Å (5 O), In at 2.17 Å (5 O), In at 2.17 Å (6 O), In at 2.18 Å (6 O)", "initial-state_shift_in_r²SCAN_eV": 0.23, "shift_with_the_hole_eV": {"r²SCAN": 0.31, "LAK": 0.3, "HSE06": 0.31}}, {"line": "O 1s of atom 105", "neighbours_(and_how_many_O_each_metal_has)": "In at 2.13 Å (6 O), In at 2.16 Å (6 O), In at 2.28 Å (6 O), In at 2.30 Å (6 O)", "initial-state_shift_in_r²SCAN_eV": -0.21, "shift_with_the_hole_eV": {"r²SCAN": -0.31, "LAK": -0.32, "HSE06": -0.34}}, {"line": "O 1s of atom 132", "neighbours_(and_how_many_O_each_metal_has)": "In at 2.07 Å (5 O), In at 2.12 Å (5 O), In at 2.18 Å (6 O), In at 2.22 Å (6 O)", "initial-state_shift_in_r²SCAN_eV": 0.06, "shift_with_the_hole_eV": {"r²SCAN": 0.13, "LAK": 0.12, "HSE06": 0.14}}, {"line": "O 1s of atom 142", "neighbours_(and_how_many_O_each_metal_has)": "In at 2.15 Å (5 O), In at 2.23 Å (5 O), In at 2.29 Å (6 O), In at 2.33 Å (5 O)", "initial-state_shift_in_r²SCAN_eV": 0.34, "shift_with_the_hole_eV": {"r²SCAN": 0.13, "LAK": 0.14, "HSE06": 0.13}}, {"line": "O 1s of atom 154", "neighbours_(and_how_many_O_each_metal_has)": "Ga at 1.87 Å (4 O), Ga at 1.88 Å (4 O), In at 2.07 Å (4 O)", "initial-state_shift_in_r²SCAN_eV": 0.9, "shift_with_the_hole_eV": {"r²SCAN": 1.23, "LAK": 1.25, "HSE06": 1.26}}, {"line": "O 1s of atom 167", "neighbours_(and_how_many_O_each_metal_has)": "Zn at 2.02 Å (4 O), In at 2.05 Å (5 O), In at 2.12 Å (6 O)", "initial-state_shift_in_r²SCAN_eV": 0.02, "shift_with_the_hole_eV": {"r²SCAN": -0.05, "LAK": -0.06, "HSE06": -0.08}}], "initial-state_shifts_of_all_its_atoms_in_r²SCAN_eV": {"In": {"atoms": 60, "standard_deviation": 0.32, "least": -0.87, "most": 0.76, "mean_by_neighbours,_where_three_or_more_have_them": {"the 25 with 5 O": 0.1, "the 32 with 6 O": -0.12}}, "Ga": {"atoms": 6, "standard_deviation": 0.19, "least": -0.28, "most": 0.29, "mean_by_neighbours,_where_three_or_more_have_them": {"the 4 with 4 O": -0.05}}, "Zn": {"atoms": 6, "standard_deviation": 0.26, "least": -0.51, "most": 0.4, "mean_by_neighbours,_where_three_or_more_have_them": {"the 4 with 4 O": -0.01}}, "O": {"atoms": 105, "standard_deviation": 0.33, "least": -0.77, "most": 0.9, "mean_by_neighbours,_where_three_or_more_have_them": {"the 8 with In2Ga": -0.05, "the 3 with In2Zn2": -0.13, "the 22 with In3": -0.3, "the 10 with In3Ga": 0.22, "the 15 with In3Zn": 0.13, "the 40 with In4": 0.08}}}, "mean_binding_energy_of_O_1s_less_a_metal_line's,_less_the_same_in_its_crystalline_oxide_eV": {"In 3d, against In₂O₃": {"r²SCAN": -0.07, "LAK": -0.08, "HSE06": -0.07}, "Ga 2p, against β-Ga₂O₃": {"r²SCAN": -0.58, "LAK": -0.56, "HSE06": -0.54}, "Zn 2p, against ZnO": {"r²SCAN": -0.52, "LAK": -0.47, "HSE06": -0.44}}, "mean_seconds_for_one_hole_on_16_vCPUs,_with_the_last_two_starting_from_r²SCAN's_orbitals": {"the start in PBEsol": 262, "r²SCAN": 387, "LAK": 596, "HSE06": 2688}, "run_times": ["r²SCAN ground state, with core levels and field gradients, in VASP (177 atoms): 793 s on 16 vCPUs (AMD EPYC).", "single points with a core hole in r²SCAN, then LAK, then HSE06, in VASP, 14 runs (177 atoms): 2,975 to 5,255 s each on 16 vCPUs (AMD EPYC, Intel Xeon).", "LAK ground state, with core levels and field gradients, in VASP (177 atoms): 716 s on 16 vCPUs (Intel Xeon).", "HSE06 ground state, with core levels and field gradients, in VASP (177 atoms): 2,960 s on 16 vCPUs (AMD EPYC)."]}